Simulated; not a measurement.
{"formula": "Ti6FeS2", "space_group": "P-62m", "property": "relaxed structure and formation energy", "method": {"name": "r²SCAN", "program": "dft", "known_error": "On magnetic metals in our tests, it missed measured formation enthalpies by 0.08 eV per atom and volumes by 2% on average. Its competing phases and elements may have used any of our builds. Put on one zero, their energies agreed within 0.13 meV per atom in nine of ten, but about one magnetic run in fifty ended in another state."}, "notes": ["A learned potential took the relaxation's first steps, and DFT finished it. No distortion of lower symmetry was looked for, except any that an order of spins or orbitals brings, so the crystal may be unstable against one.", "The hull is built from a list of measured and predicted phases of these elements, in the same method. Most of those were relaxed by a learned potential and then loosely by DFT, which in a few left the potential's cell as it was.", "In our tests the cohesive energies of 22 transition metals missed by 0.4 eV per atom on average, and a compound carries its elements' errors in proportion.", "The states at the Fermi level are averaged over about 0.1 eV.", "A label such as Ti1 counts that element's sites, in the structure's order.", "Our list of phases has no other structure of this formula, so none was compared.", "r²SCAN can give a metal moments that are too large, or that the real one lacks, and can choose the wrong order."], "structure": {"cell": {"a": 6.768, "c": 3.273}, "sites": [["Ti", "3f", 0.4178, 0, 0], ["Ti", "3g", 0.7446, 0, 0.5], ["Fe", "1a", 0, 0, 0], ["S", "2d", "1/3", "2/3", 0.5]], "relaxed_in": "r²SCAN", "before_relaxation": {"source": "a guess, made by putting other elements into a known structure and scaling its cell", "space_group": "P-62m", "cell": {"a": 6.911, "c": 3.233}, "sites": [["Ti", "3f", 0.4039, 0, 0], ["Ti", "3g", 0.7572, 0, 0.5], ["Fe", "1a", 0, 0, 0], ["S", "2d", "1/3", "2/3", 0.5]]}}, "values": {"formation_energy_eV_per_atom": -0.78, "energy_above_hull_meV_per_atom": 83, "cohesive_energy_eV_per_atom": 5.08, "band_gap_eV": 0.0, "states_at_fermi_level_per_eV_per_atom": 0.68, "unenhanced_sommerfeld_coefficient_mJ_per_K2_per_mol_of_atoms": 1.6, "density_g_per_cm3": 5.21, "volume_Å3_per_atom": 14.42, "magnetic_order": "ferromagnetic", "kind_of_order_is_decided_in_this_method": true, "net_moment_μB_per_formula_unit": 0.3, "dimensions_of_bonding": 3, "is_polar": false, "nearest_neighbours_Å": {"Ti–Fe": 2.38, "Ti–S": 2.56}, "neighbours": {"Ti1": "4 S at 2.61 Å, 8 Ti (2 at 2.75, 4 at 2.96 and 2 at 3.27 Å) and 1 Fe at 2.83 Å", "Ti2": "2 Fe at 2.38 Å, 2 S at 2.56 Å and 10 Ti at 2.75 to 3.27 Å", "Fe": "9 Ti (6 at 2.38 and 3 at 2.83 Å)", "S": "9 Ti (3 at 2.56 and 6 at 2.61 Å)"}, "shortest_distances_of_other_pairs_Å": {"Fe–Fe": 3.27}, "lowest_mixture_of_other_formulas": [{"formula": "Ti3S", "space_group": "Cmcm", "share_of_atoms": 0.444, "formation_energy_eV_per_atom": -0.92, "structure_is_from": "Alexandria"}, {"formula": "Ti2S", "space_group": "Pnnm", "share_of_atoms": 0.333, "formation_energy_eV_per_atom": -1.209, "structure_is_from": "the Materials Project"}, {"formula": "TiFe", "space_group": "Pm-3m", "share_of_atoms": 0.222, "formation_energy_eV_per_atom": -0.228, "structure_is_from": "the Materials Project"}], "energy_above_that_mixture_meV_per_atom": 83}, "notes_on_the_results": {"notes": ["Through its 4 S, Ti1 shares edges with 8 Ti, and corners with 16 Ti (Ti–S–Ti 70 to 141°). Through its 2 S, Ti2 shares edges with 2 Ti, and corners with 12 Ti (Ti–S–Ti 70 to 141°). That count leaves out Fe.", "The formation energy is relative to ω-Ti (lower in r²SCAN than its usual form), ferromagnetic bcc Fe and orthorhombic S₈."]}, "run_times": {"relaxation_and_ground_state": ["The learned potential PET-OMat, first guess at the structure, which DFT may not use (9 atoms): 13 s on 4 vCPUs (AMD EPYC).", "r²SCAN single point, 6 runs (9 atoms): from 17 s (112 k-points, spin-polarised) to 71 s (960 k-points, spin-polarised) on 4 vCPUs (AMD EPYC), summing to 4.1 min.", "r²SCAN single point, 7 runs (18 atoms, spin-polarised): from 20 s (6×6×6 k-mesh, light settings) to 57 s (480 k-points) on 16 vCPUs (AMD EPYC), summing to 4.0 min.", "r²SCAN relaxation, 5 runs (spin-polarised): from 22 s (9 atoms, 432 k-points, 6 steps) to 86 s (18 atoms, 480 k-points, 5 steps) on 16 vCPUs (AMD EPYC), summing to 3.1 min.", "r²SCAN single point, 2 runs (36 atoms, spin-polarised, light settings): 91 s (108 k-points) and 9.0 min (144 k-points) on 16 vCPUs (AMD EPYC).", "r²SCAN single point (9 atoms, 432 k-points, spin-polarised, light settings): 89 s on 4 vCPUs (AMD EPYC).", "r²SCAN single point with band energies (9 atoms, 960 k-points, bands at 162 k-points, spin-polarised): 34 s on 16 vCPUs (Intel Xeon).", "Together these used 5.3 vCPU-hours."]}}